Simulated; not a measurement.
{"formula": "Nb12CuSn3", "space_group": "Pmmm", "property": "orbital make-up of the electronic states", "method": {"name": "r²SCAN, with Löwdin's projections of the states", "program": "our DFT code", "known_error": "In our tests on 61 crystals, our DFT code and VASP agreed within 0.05 eV on a centre and 1 point on a share nine times in ten, but another choice of orbitals often changes a share by 10 to 60% of itself, and typically moves a centre by 0.1 eV, or by 0.3 for an early metal's d and 0.7 for a metal's p."}, "notes": ["Our DFT code projects the states on free atoms' orbitals, made orthogonal by Löwdin's method, and our own script averages over energy, so counts and shares are approximate.", "A shell's centre is the mean energy of the middle 80% of its filled states, over all its element's atoms, and its marks are the means around their 10% and 90% points. Its count includes its share of the bonds, so a formally empty shell has one too.", "Energies are from the Fermi level, and states are counted down to −12 eV, or −17 for Nb 4d, Sn 5s and Sn 5p. A shell may have gaps between its marks, so its centre is a mean and needn't be a level. Weight in a distant band can pull a mark far out, and the centre too.", "Densities of states are of both spins, and are converged to about 5%, except beside narrow peaks and in dips. Those at the Fermi level are averaged over about 0.1 eV, so beside a steep edge they take in its tail.", "The rest of the states lies in shells that aren't named, such as most elements' outer s, or in no orbital, as between the atoms. Most metals' empty p shells aren't projected on, so their neighbours' counts and shares take in part of that weight.", "These states are calculated without spin–orbit coupling, which would split Sn 5p."], "structure": {"cell": {"a": 5.246, "b": 5.262, "c": 10.523}, "sites": [["Nb", "2m", 0, 0.2598, 0], ["Nb", "2n", 0, 0.244, 0.5], ["Nb", "2s", 0.5, 0, 0.1172], ["Nb", "2s", 0.5, 0, 0.3707], ["Nb", "4x", 0.2519, 0.5, 0.2419], ["Cu", "1f", 0.5, 0.5, 0], ["Sn", "1h", 0.5, 0.5, 0.5], ["Sn", "2q", 0, 0, 0.2499]], "relaxed_in": "r²SCAN", "starting_structure": "a calculated one from the Alexandria database"}, "values": {"filled_shells": {"Nb 4d": {"electrons_per_atom": 4.3, "centre_eV": -1.88, "lower_mark_eV": -4.1, "upper_mark_eV": -0.3}, "Cu 3d": {"electrons_per_atom": 9.6, "centre_eV": -3.29, "lower_mark_eV": -3.8, "upper_mark_eV": -2.1}, "Sn 5s": {"electrons_per_atom": 1.2, "centre_eV": -8.45, "lower_mark_eV": -9.0, "upper_mark_eV": -5.6}, "Sn 5p": {"electrons_per_atom": 2.8, "centre_eV": -3.31, "lower_mark_eV": -4.8, "upper_mark_eV": -1.1}}, "states_at_the_fermi_level_per_eV_per_atom": 1.23, "mean_states_per_eV_per_atom_in_ranges_from_the_fermi_level": {"−1.5 to 0 eV": 0.99, "−0.3 to 0 eV": 1.18, "0 to 0.3 eV": 1.19, "0 to 1.5 eV": 0.6}, "shares_at_the_fermi_level_percent": {"Nb 4d": 84, "Sn 5p": 5, "Cu 3d": 2, "the rest": 9}, "states_at_the_fermi_level_per_eV_per_atom_of_its_element": {"Nb 4d": 1.38, "Cu 3d": 0.34, "Sn 5s": 0.026, "Sn 5p": 0.31}}, "ground_state": {"method": "r²SCAN", "program": "our DFT code", "energy_above_hull_meV_per_atom": 45, "magnetic_order": "none"}, "notes_on_the_results": {"notes": ["Within 1.5 eV of the Fermi level the density of states, per eV and atom and averaged over about 0.1 eV, is highest (1.29) at +0.10 eV. It stays above half of that from −0.78 to +0.38 eV. Within 1.5 eV of the Fermi level it is lowest (0.35) at +0.60 eV."]}, "run_times": {"this_property": ["Our DFT code, r²SCAN single point with density of states (16 atoms, 196 k-points, 1,183-point k-mesh for the density of states): 98 s on 16 vCPUs (Intel Xeon)."]}}